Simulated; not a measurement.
{"formula": "K2UTiN4", "space_group": "P2/m", "property": "band gap", "method": {"name": "HSE06, without phonons or spin–orbit coupling, but for the values that name the coupling", "program": "dft", "known_error": "In our three tests on gaps that end in an empty f level, HSE06 without spin–orbit coupling lay 0 to 1.1 eV above the measured optical gap."}, "notes": ["The change that spin–orbit coupling makes to the gap is from HSE06 made self-consistent with it.", "Coordinates of k are in the reciprocal axes of the conventional cell.", "The remaining notes are on the crystal's structure and ground state.", "In our tests against measurement, r²SCAN bound U₂N₃ too strongly, by 0.12 to 0.15 eV per atom, though it had UN's formation energy right."], "values": {"band_gap_eV": 1.79, "gap_type": "indirect", "valence_top_at": "zone-boundary point k = (0.5, 0.5, −0.5)", "conduction_bottom_at": "zone-boundary point k = (0.5, 0, −0.5)", "least_direct_gap_eV": 1.95, "least_direct_gap_at": "zone-boundary point k = (0.5, 0, −0.5)", "band_gap_with_spin_orbit_eV": 1.66, "least_direct_gap_with_spin_orbit_eV": 1.94}, "structure": {"cell": {"a": 5.546, "b": 3.397, "c": 6.579, "beta": 106.01}, "sites": [["K", "1a", 0, 0, 0], ["K", "1e", 0.5, 0.5, 0], ["U", "1f", 0, 0.5, 0.5], ["Ti", "1g", 0.5, 0, 0.5], ["N", "2m", 0.2342, 0, 0.6648], ["N", "2n", 0.2753, 0.5, 0.3373]], "relaxed_in": "r²SCAN", "starting_structure": "a calculated one from the Alexandria database"}, "ground_state": {"method": "r²SCAN", "program": "dft", "energy_above_hull_meV_per_atom": 28, "band_gap_eV": 0.74, "band_gap_with_spin_orbit_eV": 0.58, "magnetic_order": "none"}, "run_times": {"this_property": ["HSE06 single point (8 atoms, 128 k-points): 59 s on 16 vCPUs (Intel Xeon).", "HSE06 single point with band energies (8 atoms, 45 k-points, bands at 2 k-points): 26 s on 16 vCPUs (Intel Xeon).", "HSE06+SOC single point with band energies (8 atoms, 45 k-points, bands at 2 k-points): 2.1 min on 16 vCPUs (Intel Xeon).", "Together these used 56 vCPU-minutes."]}}